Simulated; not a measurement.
{"formula": "BaCa2Ag2", "space_group": "Cmc2_1", "property": "relaxed structure and formation energy", "method": {"name": "r²SCAN", "program": "dft", "known_error": "On alloys and other crystals with few anions or none in our tests, it missed measured formation enthalpies by 0.05 eV per atom and volumes by 1.5% on average. Its competing phases and elements may have used any of our builds. Put on one zero, their energies agreed within 0.13 meV per atom in nine of ten, but about one magnetic run in fifty ended in another state."}, "notes": ["A learned potential took the relaxation's first steps, and DFT finished it. No distortion of lower symmetry was looked for, except any that an order of spins or orbitals brings, so the crystal may be unstable against one.", "The hull is built from a list of measured and predicted phases of these elements, in the same method. Most of those were relaxed by a learned potential and then loosely by DFT, which in a few left the potential's cell as it was.", "In our tests the cohesive energies of 22 transition metals missed by 0.4 eV per atom on average, and a compound carries its elements' errors in proportion.", "The states at the Fermi level are averaged over about 0.1 eV.", "A label such as Ca1 counts that element's sites, in the structure's order.", "The formation energy is relative to bcc Ba, fcc Ca and fcc Ag.", "Our list of phases has no other structure of this formula, so none was compared."], "structure": {"cell": {"a": 4.518, "b": 15.14, "c": 9.869}, "sites": [["Ba", "4a", 0, 0.0911, 0], ["Ca", "4a", 0, 0.187, 0.3764], ["Ca", "4a", 0, 0.3852, 0.1467], ["Ag", "4a", 0, 0.2611, 0.6769], ["Ag", "4a", 0, 0.4403, 0.814]], "relaxed_in": "r²SCAN", "before_relaxation": {"source": "a calculated one from the Alexandria database", "space_group": "Cmc2_1", "cell": {"a": 4.597, "b": 15.113, "c": 9.823}, "sites": [["Ba", "4a", 0, 0.0927, 0], ["Ca", "4a", 0, 0.1877, 0.3795], ["Ca", "4a", 0, 0.3856, 0.1472], ["Ag", "4a", 0, 0.2582, 0.682], ["Ag", "4a", 0, 0.4409, 0.8171]]}}, "values": {"formation_energy_eV_per_atom": -0.197, "energy_above_hull_meV_per_atom": 56, "cohesive_energy_eV_per_atom": 2.59, "band_gap_eV": 0.0, "states_at_fermi_level_per_eV_per_atom": 0.75, "unenhanced_sommerfeld_coefficient_mJ_per_K2_per_mol_of_atoms": 1.76, "density_g_per_cm3": 4.26, "volume_Å3_per_atom": 33.76, "magnetic_order": "none", "dimensions_of_bonding": 3, "is_polar": true, "nearest_neighbours_Å": {"Ag–Ag": 3.03, "Ca–Ag": 3.03, "Ba–Ag": 3.63}, "neighbours": {"Ba": "7 Ag at 3.63 to 4.10 Å, 8 Ca at 3.99 to 4.38 Å and 2 Ba at 4.52 Å", "Ca1": "5 Ag (2 at 3.03, 2 at 3.10 and 1 at 3.17 Å), 3 Ca (2 at 3.66 and 1 at 3.76 Å) and 3 Ba (1 at 3.99 and 2 at 4.23 Å)", "Ca2": "4 Ag (1 at 3.12, 2 at 3.18 and 1 at 3.39 Å), 3 Ca (2 at 3.66 and 1 at 3.76 Å) and 4 Ba (2 at 4.11 and 2 at 4.17 Å)", "Ag1": "1 Ag at 3.03 Å, 5 Ca (2 at 3.10, 1 at 3.17 and 2 at 3.18 Å) and 3 Ba (2 at 3.63 and 1 at 4.10 Å)", "Ag2": "1 Ag at 3.03 Å, 4 Ca (2 at 3.03, 1 at 3.12 and 1 at 3.39 Å) and 4 Ba (2 at 3.70 and 2 at 3.86 Å)"}, "lowest_mixture_of_other_formulas": [{"formula": "Ba2Ca3Ag4", "space_group": "P2_1/c", "share_of_atoms": 0.654, "formation_energy_eV_per_atom": -0.272, "structure_is_from": "Alexandria"}, {"formula": "Ca5Ag3", "space_group": "I4/mcm", "share_of_atoms": 0.291, "formation_energy_eV_per_atom": -0.257, "structure_is_from": "the Materials Project"}, {"formula": "Ba", "share_of_atoms": 0.054}], "energy_above_that_mixture_meV_per_atom": 56}, "notes_on_the_results": {"notes": ["No lower state came from starting with parallel spins. The first, coarse run had moments, which died in the relaxation."]}, "run_times": {"relaxation_and_ground_state": ["The learned potential PET-MAD, first guess at the structure, which DFT may not use (10 atoms): 11 s on 4 vCPUs (Intel Xeon).", "r²SCAN single point, 5 runs (10 atoms): from 25 s (120 k-points, light settings) to 1.8 min (120 k-points, spin-polarised, light settings) on 4 vCPUs (AMD EPYC), summing to 5.1 min.", "r²SCAN relaxation, 2 runs (10 atoms, 120 k-points, spin-polarised, 6 steps): 1.7 to 2.1 min each on 16 vCPUs (AMD EPYC).", "r²SCAN single point with band energies (10 atoms, 144 k-points, bands at 140 k-points): 22 s on 16 vCPUs (AMD EPYC).", "Together these used 88 vCPU-minutes."]}}